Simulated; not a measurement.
{"formula": "K4CrBr6", "space_group": "C2/c", "property": "relaxed structure and formation energy", "method": {"name": "r²SCAN+U+rVV10 (U = 1 eV on Cr)", "program": "dft", "known_error": "On oxides and halides with a U in our tests, it missed measured formation enthalpies by 0.03 eV per atom and volumes by 2% on average. Its competing phases and elements may have used any of our builds. Put on one zero, their energies agreed within 0.13 meV per atom in nine of ten, but about one magnetic run in fifty ended in another state."}, "notes": ["A learned potential took the relaxation's first steps, and DFT finished it. No distortion of lower symmetry was looked for, except any that an order of spins or orbitals brings, so the crystal may be unstable against one.", "The hull is built from a list of measured and predicted phases of these elements, in the same method. Most of those were relaxed by a learned potential and then loosely by DFT, which in a few left the potential's cell as it was.", "The energies of the metals with a U, and of O₂, F₂ and Cl₂, each have a shift that is fitted to measured formation enthalpies.", "A label such as K1 counts that element's sites, in the structure's order.", "The formation energy is relative to bcc K, Cr's fitted energy and solid Br₂.", "In our tests on five chlorides and bromides, the gap in r²SCAN with a U was up to 1.5 eV too narrow.", "r²SCAN+U+rVV10 can choose the wrong magnetic order, or give one to a crystal that really has none.", "With a U, an order of the d orbitals can distort a crystal far more than it really does."], "caution": "Some of these results are doubtful; see the notes after them.", "values": {"formation_energy_eV_per_atom": -1.704, "energy_above_hull_meV_per_atom": 3, "band_gap_eV": 1.22, "gap_is_direct": false, "least_direct_gap_eV": 1.31, "density_g_per_cm3": 3.29, "volume_Å3_per_atom": 31.6, "magnetic_order": "ferromagnetic", "kind_of_order_is_decided_in_this_method": false, "net_moment_μB_per_formula_unit": 4.0, "dimensions_of_bonding": 3, "is_polar": false, "nearest_neighbours_Å": {"Cr–Br": 2.59, "K–Br": 3.13}, "neighbours": {"K1": "6 Br (2 at 3.13, 2 at 3.23 and 2 at 3.24 Å) [distorted KBr₆ trigonal prism]", "K2 and K3": "8 Br at 3.23 to 3.61 Å", "Cr": "6 Br (2 at 2.59, 2 at 2.61 and 2 at 2.94 Å) [CrBr₆ octahedron, uneven bonds]", "Br1 and Br2": "1 Cr at 2.59 to 2.61 Å and 5 K at 3.23 to 3.61 Å", "Br3": "1 Cr at 2.94 Å and 5 K at 3.13 to 3.42 Å"}, "shortest_distances_of_other_pairs_Å": {"K–Cr": 3.87}, "lowest_mixture_of_other_formulas": [{"formula": "KBr", "space_group": "Fm-3m", "share_of_atoms": 0.545, "formation_energy_eV_per_atom": -1.979, "structure_is_from": "the Materials Project"}, {"formula": "KCrBr3", "space_group": "Pnma", "share_of_atoms": 0.455, "formation_energy_eV_per_atom": -1.38, "structure_is_by_analogy": true}], "energy_above_that_mixture_meV_per_atom": 3}, "structure": {"cell": {"a": 12.34, "b": 12.347, "c": 9.127, "beta": 90.81}, "sites": [["K", "4e", 0, 0.2259, 0.25], ["K", "4e", 0, 0.6323, 0.25], ["K", "8f", 0.2013, 0.0647, 0.6288], ["Cr", "4c", 0.25, 0.25, 0], ["Br", "8f", 0.0792, 0.1335, 0.9372], ["Br", "8f", 0.1252, 0.4104, 0.0679], ["Br", "8f", 0.246, 0.1755, 0.3055]], "relaxed_in": "r²SCAN+U+rVV10 (U = 1 eV on Cr)", "before_relaxation": {"source": "a guess, made by putting other elements into another crystal's structure, and relaxing or resizing it with learned potentials", "space_group": "R-3c", "cell": {"a": 12.611, "c": 15.556}, "sites": [["K", "6a", 0, 0, 0.25], ["K", "18e", 0.3799, 0, 0.25], ["Cr", "6b", 0, 0, 0], ["Br", "36f", 0.0305, 0.188, 0.4002]]}}, "notes_on_the_results": {"notes": ["The crystal's relaxation began in space group R-3c with 22 atoms in the primitive cell, and didn't keep that symmetry.", "No other structure of this formula was found to lie lower.", "The magnetic order is undecided, since the lowest states are too close to rank with confidence. The spins lie 7.6 Å or more apart and hardly couple, so they would be paramagnetic at all but the lowest temperatures.", "The gap depends on the order: in r²SCAN+U+rVV10 and on the same k-points, another state, with opposed spins and no net moment, has a gap that is 0.05 eV wider.", "Occupations of the d shells' natural orbitals, out of 1 for each spin, with U = 1 eV on Cr: Cr, majority 0.99 × 3, 0.98, 0.30 and minority 0.16, 0.09, 0.05, 0.03 × 2.", "The electrons with a U may settle in several states, and this is the lowest that a search found in this cell. The orbitals with a U have less symmetry than the starting structure, and the atoms were free to follow.", "The band gap is indirect, from a point near k = (0.79, 0.06, 0.47) to Γ. Both edges of the gap belong to the majority spin. The least direct gap within one spin lies at a point near k = (0.01, 0, 0.37). Here k is in the reciprocal axes of the conventional cell."]}, "run_times": {"relaxation_and_ground_state": ["The learned potential PET-OMat, first guess at the structure, which DFT may not use (22 atoms): 9 s on 4 vCPUs (AMD EPYC).", "r²SCAN+U+rVV10 single point (22 atoms, 3×3×3 k-mesh, spin-polarised): 28 s on 16 vCPUs (Intel Xeon).", "r²SCAN+U+rVV10 search for the lowest filling of the orbitals, 3 runs (22 atoms, 4 k-points, spin-polarised, light settings): 39 s to 12 min each on 4 vCPUs (Intel Xeon), summing to 13 min.", "r²SCAN+U+rVV10 single point, 20 runs (spin-polarised): from 6 s (22 atoms, 16 k-points, light settings) to 1.9 min (44 atoms, 32 k-points) on 16 vCPUs, summing to 8.9 min.", "r²SCAN+U+rVV10 single point, 2 runs (22 atoms, 8 k-points, spin-polarised, light settings): 39 s each on 4 vCPUs (Intel Xeon).", "r²SCAN+U+rVV10 relaxation, 2 runs (22 atoms, spin-polarised): 14 s (16 k-points, 5 steps) and 1.7 min (32 k-points, 9 steps) on 16 vCPUs.", "r²SCAN+U+rVV10 single point with band energies, 3 runs (22 atoms, 64 k-points, spin-polarised): from 22 s (bands at 34 k-points) to 82 s (bands at 48 k-points) on 16 vCPUs, summing to 2.4 min.", "Together these used 4.6 vCPU-hours."]}}